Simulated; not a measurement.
{"formula": "SrCaInGa", "space_group": "F-43m", "property": "Bader charges", "method": {"name": "r²SCAN, with Bader's analysis of the density", "program": "our DFT code", "known_error": "In our tests on over 100 crystals, our DFT code's and VASP's mean charges of an element differed by 0.01 e in the median, and by about 0.3 e at most, in perchlorates, where our DFT code's match a calculation with all the electrons."}, "notes": ["A Bader charge is not an oxidation state: in a salt it's usually smaller, and in an alloy it also counts how the atoms share the space.", "Our own script averages the atoms' charges, and gives any maximum of the density on a bond between two like atoms of a non-metal or metalloid to those atoms.", "Electrons between the atoms, as in an electride, count as an atom's unless the density has a maximum there."], "structure": {"cell": {"a": 7.735}, "sites": [["Sr", "4a", 0, 0, 0], ["Ca", "4b", 0.5, 0.5, 0.5], ["In", "4c", 0.25, 0.25, 0.25], ["Ga", "4d", 0.75, 0.75, 0.75]], "relaxed_in": "r²SCAN", "starting_structure": "a calculated one from the Alexandria database"}, "values": {"mean_charges_e": {"Sr": 1.25, "Ca": 1.32, "In": -1.33, "Ga": -1.25}, "mean_basin_volumes_Å3": {"Sr": 20.5, "Ca": 16.1, "In": 41.8, "Ga": 37.2}}, "ground_state": {"method": "r²SCAN", "program": "our DFT code", "energy_above_hull_meV_per_atom": 80, "magnetic_order": "none"}, "run_times": {"this_property": ["Our DFT code, r²SCAN single point with Bader charges (4 atoms, 12×12×12 k-mesh): 14 s on 4 vCPUs (Intel Xeon)."]}}